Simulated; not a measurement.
{"formula": "LaAuZn2Si", "space_group": "Imm2", "property": "relaxed structure and formation energy", "method": {"name": "r²SCAN", "program": "our DFT code", "known_error": "On alloys and other crystals with few anions or none in our tests, it missed measured formation enthalpies by 0.05 eV per atom and volumes by 1.5% on average. Its competing phases and elements may have used any of our builds. Put on one zero, their energies agreed within 0.13 meV per atom in nine of ten, but about one magnetic run in fifty ended in another state."}, "notes": ["A learned potential took the relaxation's first steps, and DFT finished it. No distortion of lower symmetry was looked for, except any that an order of spins or orbitals brings, so the crystal may be unstable against one.", "The values with spin–orbit coupling rest on a further run, with no atom moved. All the others leave it out. In our tests on six compounds, our DFT code and VASP differed by 0.01 eV per atom on average in the coupling's effect on the formation energy.", "The hull is built from a list of measured and predicted phases of these elements, in the same method. Most of those were relaxed by a learned potential and then loosely by DFT, which in a few left the potential's cell as it was.", "In our tests the cohesive energies of 22 transition metals missed by 0.4 eV per atom on average, and a compound carries its elements' errors in proportion.", "The states at the Fermi level are averaged over about 0.1 eV.", "A label such as Zn1 counts that element's sites, in the structure's order.", "The formation energy is relative to double hcp La, fcc Au, hcp Zn and diamond Si.", "Our list of phases has no other structure of this formula, so none was compared."], "structure": {"cell": {"a": 4.277, "b": 4.299, "c": 10.532}, "sites": [["La", "2a", 0, 0, 0], ["Au", "2b", 0, 0.5, 0.2553], ["Zn", "2a", 0, 0, 0.6138], ["Zn", "2b", 0, 0.5, 0.7492], ["Si", "2a", 0, 0, 0.3827]], "relaxed_in": "r²SCAN", "before_relaxation": {"source": "a calculated one from the Alexandria database", "space_group": "Imm2", "cell": {"a": 4.276, "b": 4.302, "c": 10.721}, "sites": [["La", "2a", 0, 0, 0], ["Au", "2b", 0, 0.5, 0.2574], ["Zn", "2a", 0, 0, 0.6142], ["Zn", "2b", 0, 0.5, 0.7522], ["Si", "2a", 0, 0, 0.3869]]}}, "values": {"formation_energy_eV_per_atom": -0.6, "energy_above_hull_meV_per_atom": 20, "cohesive_energy_eV_per_atom": 3.59, "band_gap_eV": 0.0, "states_at_fermi_level_per_eV_per_atom": 0.34, "unenhanced_sommerfeld_coefficient_mJ_per_K2_per_mol_of_atoms": 0.79, "density_g_per_cm3": 8.48, "volume_Å3_per_atom": 19.37, "magnetic_order": "none", "formation_energy_with_spin_orbit_eV_per_atom": -0.613, "band_gap_with_spin_orbit_eV": 0.0, "states_at_fermi_level_with_spin_orbit_per_eV_per_atom": 0.34, "dimensions_of_bonding": 3, "is_polar": true, "nearest_neighbours_Å": {"Zn–Si": 2.43, "Au–Si": 2.53, "La–Zn": 3.26}, "neighbours": {"La": "8 Zn (4 at 3.26, 2 at 3.39 and 2 at 3.41 Å), 4 Si at 3.27 Å and 4 Au (2 at 3.35 and 2 at 3.44 Å)", "Au": "2 Si at 2.53 Å, 6 Zn (2 at 2.61 and 4 at 3.03 Å) and 4 La (2 at 3.35 and 2 at 3.44 Å)", "Zn1": "1 Si at 2.43 Å, 2 Zn at 2.58 Å, 2 Au at 2.61 Å and 4 La at 3.26 Å", "Zn2": "2 Si at 2.56 Å, 2 Zn at 2.58 Å, 4 Au at 3.03 Å and 4 La (2 at 3.39 and 2 at 3.41 Å)", "Si": "3 Zn (1 at 2.43 and 2 at 2.56 Å), 2 Au at 2.53 Å and 4 La at 3.27 Å"}, "lowest_mixture_of_other_formulas": [{"formula": "LaAu2Zn9", "space_group": "I4_1/amd", "share_of_atoms": 0.533, "formation_energy_eV_per_atom": -0.356, "structure_is_from": "Alexandria"}, {"formula": "La2AuSi3", "space_group": "Fmmm", "share_of_atoms": 0.267, "formation_energy_eV_per_atom": -0.906, "structure_is_from": "Alexandria"}, {"formula": "LaAuSi", "space_group": "P6_3/mmc", "share_of_atoms": 0.2, "formation_energy_eV_per_atom": -0.94, "structure_is_by_analogy": true}], "energy_above_that_mixture_meV_per_atom": 20}, "notes_on_the_results": {"notes": ["No lower state came from starting with parallel or opposed spins."]}, "run_times": {"relaxation_and_ground_state": ["The learned potential PET-MAD, first guess at the structure, which DFT may not use (5 atoms): 19 s on 4 vCPUs (AMD EPYC).", "Our DFT code, r²SCAN single point, 9 runs: from 8 s (5 atoms, 320 k-points, light settings) to 32 s (10 atoms, 160 k-points, spin-polarised, light settings) on 4 vCPUs (AMD EPYC), summing to 2.2 min.", "Our DFT code, r²SCAN single point, 3 runs (10 atoms, spin-polarised, light settings): from 13 s (216 k-points) to 18 s (256 k-points) on 16 vCPUs (AMD EPYC), summing to 45 s.", "Our DFT code, r²SCAN relaxation (5 atoms, 432 k-points, 5 steps): 17 s on 4 vCPUs (AMD EPYC).", "Our DFT code, r²SCAN single point with band energies (5 atoms, 480 k-points, bands at 348 k-points): 22 s on 4 vCPUs (AMD EPYC).", "Our DFT code, r²SCAN single point with density of states (5 atoms, 243 k-points, 1,944-point k-mesh for the density of states): 17 s on 4 vCPUs (AMD EPYC).", "Our DFT code, r²SCAN+SOC single point with density of states (5 atoms, 243 k-points, 1,944-point k-mesh for the density of states): 25 s on 16 vCPUs (AMD EPYC).", "Together these used 33 vCPU-minutes."]}}